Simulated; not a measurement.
{"formula": "BaSc(AsO4)2", "space_group": "C2/m", "property": "magnetic moments under pressure", "method": {"name": "r²SCAN, from cells of slightly less and more volume with the shape and atoms relaxed, at 0 K", "program": "dft", "known_error": "In our tests of r²SCAN on three strongly magnetic metals, the net moment's fall with pressure was within 12% of the measured one in two of them, but three times too small in YFe₂, and in 29 crystals whose d ln m/d ln V was 1 or more, another meta-GGA found no magnetic order in half, and typically differed by a factor of two in the rest."}, "notes": ["The remaining notes are on the crystal's structure and ground state.", "r²SCAN can give a metal moments that are too large, or that the real one lacks, and can choose the wrong order."], "caution": "Some of these results are doubtful; see the notes after them.", "structure": {"cell": {"a": 8.452, "b": 5.559, "c": 7.955, "beta": 93.81}, "sites": [["Ba", "2a", 0, 0, 0], ["Sc", "2c", 0, 0, 0.5], ["As", "4i", 0.3795, 0, 0.713], ["O", "4i", 0.247, 0, 0.5413], ["O", "4i", 0.3067, 0, 0.9028], ["O", "8j", 0.0096, 0.2498, 0.3043]], "relaxed_in": "r²SCAN", "starting_structure": "a calculated one from the Alexandria database"}, "values": {"log_moment_slope_with_log_volume": 0.26, "hydrostatic_bulk_modulus_GPa": 39.6}, "ground_state": {"method": "r²SCAN", "program": "dft", "energy_above_hull_meV_per_atom": 117, "magnetic_order": "ferromagnetic", "kind_of_order_is_decided_in_this_method": false}, "notes_on_the_results": {"notes": ["With 2% less and more volume (steps of 0.02 in ln V), and the shape and atoms relaxed, in the same magnetic order, the pressure changes by +0.82 and −0.76 GPa, which is a bulk modulus of 39.6 GPa. Each 1% of volume changes a by 0.62%, b by 0.14% and c by 0.20%, and the angles too.", "The integral of the spin density's size, which is 0.10 μB per atom, changes by −0.48% when squeezed and by +0.57% when stretched, so d ln m/d ln V is 0.26. The net moment doesn't change.", "A small strain leads to a lower energy, so the structure may be unstable, and these results are for it with its symmetry kept.", "The remaining notes are on the crystal's structure and ground state.", "The magnetic order is undecided, since the lowest states are too close to rank with confidence.", "The ground state's Fermi level lies about 0.5 eV below a gap of about 4.4 eV, with 1 hole between them for every 12 atoms. The crystal's carriers and moments are those of holes in its anions' p bands. A functional without exact exchange spreads such holes too far, and so can a hybrid on the same symmetric structure. A real crystal would probably trap them, on single anions or in bonds between two, and not be a magnetic metal."]}, "run_times": {"this_property": ["r²SCAN relaxation in a fixed cell, 7 runs (12 atoms, 500 k-points, spin-polarised): from 38 s to 66 s (both of those: 4 steps) on 16 vCPUs (AMD EPYC), summing to 6.4 min."]}}